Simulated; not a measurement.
{"formula": "CuAlHfS4", "space_group": "Imma", "property": "electric field gradients and quadrupole couplings", "method": {"name": "r²SCAN", "program": "dft", "known_error": "In our tests on 74 crystals, 83 quadrupole couplings of various elements lay typically 10% from the measured ones, and within 25% four times in five, though small ones can be far off."}, "notes": ["The gradients are for atoms at rest. Vzz is the tensor's principal value of largest size. A coupling is the size of eQVzz/h, for the isotope's tabulated quadrupole moment Q (Stone, IAEA, INDC(NDS)-0833, 2021). A site's number counts its element's sites in the structure's order.", "Spin–orbit coupling is left out, which can move the gradients at and beside Hf. In our tests it moved some heavy elements' by next to nothing, and Bi's in Bi₂Se₃ by over half.", "The remaining notes are on the crystal's structure and ground state.", "r²SCAN puts Cu's and Ag's filled d levels too high, so such a compound's gap is typically 0.6 to 1.1 eV too narrow, and can close."], "caution": "Some of these results are doubtful; see the notes after them.", "values": {"sites": {"Cu": {"Vzz_1e21_V_per_m2": -2.1, "asymmetry": 0.8, "Vzz_axis": "along b", "isotope": "63Cu", "quadrupole_coupling_size_MHz": 11.1, "highest_NQR_line_MHz": 6.14}, "Al": {"Vzz_1e21_V_per_m2": 1.32, "asymmetry": 0.3, "isotope": "27Al", "quadrupole_coupling_size_MHz": 4.69, "highest_NQR_line_MHz": 1.38}, "Hf": {"Vzz_1e21_V_per_m2": 5.02, "asymmetry": 0.14, "isotope": "177Hf", "quadrupole_coupling_size_MHz": 409, "highest_NQR_line_MHz": 87.5}, "S1": {"Vzz_1e21_V_per_m2": -3.97, "asymmetry": 0.16, "isotope": "33S", "quadrupole_coupling_size_MHz": 6.66, "highest_NQR_line_MHz": 3.34}, "S2": {"Vzz_1e21_V_per_m2": 2.85, "asymmetry": 0.85, "isotope": "33S", "quadrupole_coupling_size_MHz": 4.79, "highest_NQR_line_MHz": 2.67}}}, "structure": {"cell": {"a": 7.129, "b": 7.208, "c": 10.253}, "sites": [["Cu", "4e", 0, 0.25, 0.6332], ["Al", "4c", 0.25, 0.25, 0.25], ["Hf", "4a", 0, 0, 0], ["S", "8h", 0, 0.0218, 0.2481], ["S", "8i", 0.2486, 0.25, 0.0067]], "relaxed_in": "r²SCAN", "starting_structure": "a calculated one from the Alexandria database"}, "ground_state": {"method": "r²SCAN", "program": "dft", "energy_above_hull_meV_per_atom": 40, "magnetic_order": "none"}, "notes_on_the_results": {"notes": ["By Löwdin's projections, Cu's d orbitals hold 9.79 electrons, and dxy + dx²−y² − (dxz + dyz)/2 − dz² is −0.02, with z along the axis of Vzz. These counts move charge from anions to cations, so they compare only between sites with like neighbours, and to about 0.03 electron. A positive imbalance makes Vzz more positive, but uneven p orbitals, which aren't counted, often outweigh it.", "Where the asymmetry is near 1, Vzz's sign and axis say little."]}, "run_times": {"this_property": ["r²SCAN single point with electric field gradients (14 atoms, 144 k-points): 18 s on 4 vCPUs (AMD EPYC).", "r²SCAN single point (14 atoms, 144 k-points): 25 s on 4 vCPUs (AMD EPYC).", "Together these used 2.9 vCPU-minutes."]}}